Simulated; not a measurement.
{"formula": "Ca2FeSbO6", "space_group": "P2_1/c", "property": "band gap", "method": {"name": "HSE06, without phonons or spin–orbit coupling, but for the values that name the coupling", "program": "dft", "known_error": "In our tests on 44 magnetic insulators of 3d metals, HSE06 missed the measured gap, mostly an edge of absorption, by 0.7 eV on average, and was usually too wide."}, "notes": ["Whether the gap is direct is judged in the zone of the magnetic cell, which is twice as large as the crystal's primitive cell and folds its bands.", "Excitations within a partly filled d shell can absorb light far below this gap.", "That is with the moments along c, and is only an estimate, since a magnet's band edges may be other states in the two methods.", "The remaining notes are on the crystal's structure and ground state.", "r²SCAN+U can choose the wrong magnetic order, or give one to a crystal that really has none."], "values": {"band_gap_eV": 3.51, "gap_type": "direct", "least_direct_gap_eV": 3.51, "band_gap_with_spin_orbit_eV": 3.51, "sizes_of_the_largest_moments_within_atomic_spheres_μB": {"Fe": 4.07}}, "structure": {"cell": {"a": 5.429, "b": 5.559, "c": 9.442, "beta": 124.93}, "sites": [["Ca", "4e", 0.2373, 0.0496, 0.7494], ["Fe", "2a", 0, 0, 0], ["Sb", "2d", 0.5, 0, 0.5], ["O", "4e", 0.1593, 0.2024, 0.4534], ["O", "4e", 0.2522, 0.7082, 0.4518], ["O", "4e", 0.3433, 0.0284, 0.2525]], "relaxed_in": "r²SCAN+U (U = 2.5 eV on Fe)", "starting_structure": "a calculated one from the Materials Project"}, "ground_state": {"method": "r²SCAN+U", "program": "dft", "energy_above_hull_meV_per_atom": 0, "band_gap_eV": 2.55, "band_gap_with_spin_orbit_eV": 2.54, "magnetic_order": "antiferromagnetic"}, "notes_on_the_results": {"notes": ["Spin–orbit coupling doesn't change the gap in r²SCAN+U on this structure, and so is taken not to change HSE06's."]}, "run_times": {"this_property": ["HSE06 single point (40 atoms, 16 k-points, spin-polarised): 48 s on 32 vCPUs (AMD EPYC)."]}}